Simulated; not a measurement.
{"formula": "TlGeClF6", "space_group": "P1", "property": "refractive index and optical absorption", "method": {"name": "r²SCAN by independent particles, moved to HSE06's gap, without excitons, local fields, phonons or spin–orbit coupling", "program": "dft", "known_error": "In our tests on 54 crystals with direct gaps over 1.2 eV, it missed the refractive index measured below the gap by 3% on average, while Abbe numbers were about a quarter too high, and absorption near the edge was often only half the measured."}, "notes": ["If p, d or f levels of Tl form a band edge, spin–orbit coupling mixes them, which can brighten a weak or forbidden transition, though not one that parity forbids, and can shrink the spread between polarisations.", "The onsets share the error of HSE06's gap. In our tests on 31 oxides and halides of Zn, Cd, Ga, In, Ge, Sn or Sb, HSE06's gap was nearly always narrower than the measured one, by 0.55 eV on average.", "The remaining notes are on the crystal's structure and ground state.", "The gap of a halide in r²SCAN is typically 25 to 35% too narrow, by our tests."], "structure": {"cell": {"a": 4.621, "b": 5.337, "c": 5.489, "alpha": 96.98, "beta": 91.41, "gamma": 100.44}, "sites": [["Tl", "1a", 0, 0, 0], ["Ge", "1a", 0.9408, 0.4378, 0.6412], ["Cl", "1a", 0.4743, 0.9301, 0.1848], ["F", "1a", 0.072, 0.3007, 0.3584], ["F", "1a", 0.1564, 0.7558, 0.6438], ["F", "1a", 0.2339, 0.3364, 0.8161], ["F", "1a", 0.6446, 0.5166, 0.491], ["F", "1a", 0.737, 0.1202, 0.6999], ["F", "1a", 0.8311, 0.5661, 0.9473]], "relaxed_in": "r²SCAN", "starting_structure": "a calculated one from the Alexandria database"}, "values": {"refractive_index_at_long_wavelengths": 1.74, "electronic_permittivity": 3.03, "refractive_index_at_589_nm": 1.81, "refractive_index_at_589_nm_by_polarisation": {"at 27° from b": 1.65, "at 18° from c": 1.73, "along a": 2.01}, "birefringence_at_long_wavelengths": 0.287, "birefringence_at_589_nm": 0.357, "abbe_number": 13, "onset_of_direct_absorption_at_1_per_μm_eV": 2.97, "onset_above_band_gap_eV": 0.21, "onset_of_direct_absorption_at_10_per_μm_eV": 3.89, "direct_absorption_at_589_nm_per_μm": 0, "efficiency_of_an_ideal_solar_cell_0.5_μm_thick_by_direct_absorption_percent": 5.1}, "ground_state": {"method": "r²SCAN", "program": "dft", "energy_above_hull_meV_per_atom": 33, "magnetic_order": "none"}, "notes_on_the_results": {"notes": ["Every transition is moved up by 0.95 eV, which makes the least direct gap 2.82 eV, as in HSE06. The band gap in HSE06 is 2.75 eV, and without phonons nothing is absorbed between the two.", "The transition across r²SCAN's least direct gap, at Γ, is weak: its Kane energy 2|p|²/m is 0.27 eV, as a mean over polarisations. The first transition at that point whose mean Kane energy is 1 eV or more lies 1.18 eV higher.", "Some polarisation reaches 1 per μm at 2.83 eV, and at 3.29 eV all of them do, a spread of 0.45 eV. The first polarisation lies at 44° from c and the last at 33° from a, 79° apart.", "Up to 10 eV, the mean ε₂, smoothed by 0.1 eV, has peaks of 2.3 at 4.5 eV, 1.5 at 6.0 eV and 1.0 at 8.2 eV.", "Sunlight (AM1.5G) offers 3.5 mA/cm² above the band gap of 2.75 eV, of which a film 500 nm thick on a mirror, with no reflection at its front, absorbs 2.3 by direct transitions. With only the radiative loss of a perfect absorber with that gap, a film's efficiency would be 5.1%."]}, "run_times": {"this_property": ["HSE06 single point with band energies (9 atoms, 80 k-points, bands at 5 k-points): 29 s on 16 vCPUs (Intel Xeon).", "r²SCAN single point with independent-particle optics (9 atoms, 144 k-points, 36-point k-mesh for the optics, 67 bands, k·p interpolation between the k-points): 48 s on 4 vCPUs (Intel Xeon).", "r²SCAN single point with independent-particle optics (9 atoms, 144 k-points, 1 k-point for the optics, 14 empty bands): 30 s on 4 vCPUs (Intel Xeon).", "Together these used 13 vCPU-minutes."]}}